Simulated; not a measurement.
{"formula": "SrRuVO6", "space_group": "P3", "property": "Bader charges", "method": {"name": "r²SCAN, with Bader's analysis of the density", "program": "our DFT code", "known_error": "In our tests on over 100 crystals, our DFT code's and VASP's mean charges of an element differed by 0.01 e in the median, and by about 0.3 e at most, in perchlorates, where our DFT code's match a calculation with all the electrons."}, "notes": ["A Bader charge is not an oxidation state: in a salt it's usually smaller, and in an alloy it also counts how the atoms share the space.", "Our own script averages the atoms' charges, and gives any maximum of the density on a bond between two like atoms of a non-metal or metalloid to those atoms.", "The remaining notes are on the crystal's structure and ground state.", "A non-collinear magnetic order, of which none was calculated, may be lower.", "r²SCAN can choose the wrong magnetic order, or give one to a crystal that really has none."], "caution": "The crystal's structure or ground state is in some doubt; see the notes after the results.", "values": {"mean_charges_e": {"Sr": 1.71, "Ru": 2.12, "V": 2.34, "O": -1.03}, "mean_basin_volumes_Å3": {"Sr": 17.5, "Ru": 10.1, "V": 6.3, "O": 14.4}}, "structure": {"cell": {"a": 5.094, "c": 5.345}, "sites": [["Sr", "1a", 0, 0, 0], ["Ru", "1b", "1/3", "2/3", 0.4649], ["V", "1c", "2/3", "1/3", 0.528], ["O", "3d", 0.3787, 0.3682, 0.6847], ["O", "3d", 0.3909, 0.0095, 0.2877]], "relaxed_in": "r²SCAN", "starting_structure": "a calculated one from the Alexandria database"}, "ground_state": {"method": "r²SCAN", "program": "our DFT code", "energy_above_hull_meV_per_atom": 63, "magnetic_order": "antiferromagnetic"}, "notes_on_the_results": {"notes": ["The remaining notes are on the crystal's structure and ground state.", "Without a U, the gap in r²SCAN of a compound with moments on an open d shell can be several times too narrow.", "The ground state leaves out spin–orbit coupling, which is strong on Ru, and can change or remove the moments, and with them the order and any gap."]}, "run_times": {"this_property": ["Our DFT code, r²SCAN single point with Bader charges (36 atoms, 128 k-points, spin-polarised): 3.6 min on 16 vCPUs (AMD EPYC)."]}}